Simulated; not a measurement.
{"material": "P-62m Pt₂Ge(10-10) on Fm-3m LaSe(100)", "family": "joints between two conductors", "design": {"substrate": "LaSe", "film": "Pt2Ge", "fit": 1}, "method": "One abrupt interface between two stoichiometric slabs in vacuum, at 0 K, with the film strained to the substrate. Indices are on the axes of each space group's standard setting. Each crystal was relaxed beforehand in r²SCAN+rVV10 in VASP. The learned potential PET-MAD ranked its faces and endings, and with D3 chose the arrangement, and but for magnetic metals and some other magnets set the film's thinning and inner displacements and each slab's far face, which DFT holds as they are. r²SCAN+rVV10 in our DFT code (PAW, 480 eV, dipole correction) relaxed up to 6 Å on each side of the interface, and the same atoms of each slab alone, for up to three pairs of endings. The values are those of the pair with the highest work of separation less the cost of its two cuts, which is the potential's less what the bare slabs gain in DFT.", "check_against_measurements": {"summary": "The works were compared with published values for 30 pairs. The 6 pairs of solid elements, whose values rest on estimated surface energies, were 0.27 J/m² off (root mean square), but the 24 of a metal on a carbide, nitride or boride, mostly measured as liquid drops and then raised by 28% (the median by which the solid metals' calculated surface energies exceed their liquids' measured surface tensions), were 1.3 J/m² too high on average, and their differences hardly beat predicting none (1.15 against 1.26 J/m²). The work functions of 41 faces, nearly all of elements, were 0.31 eV off, and 0.11 eV too low on average. Works between other compounds, and the distance, are unchecked. About a fifth of the library was added after this comparison: most of its magnets, ordered alloys and semimetals, every crystal of over 24 atoms, and those with Pr, Nd or a noble gas.", "properties": {"work of separation": {"bar": "missed, with an error in a change of 1.18 J/m², against a bar of 0.45 and 1.44 for predicting no change", "least_change_taken_as_resolved": "1.45 J/m²"}, "contact potential": {"bar": "missed, with an error in a change of 0.41 eV, against a bar of 0.30 and 0.82 for predicting no change", "least_change_taken_as_resolved": "0.45 eV"}}}, "warnings": ["Nothing tests how far the two crystals would react in time, or whether this interface could be grown. Other faces, endings or oxygen contents can give very different values."], "caution": "Some of these results are doubtful; see the notes after them.", "substrate": {"formula": "LaSe", "space_group": "Fm-3m", "lattice_lengths_A": [6.083, 6.083, 6.083], "face": "(100)", "cells_in_the_ending": 1, "outer_planes_before_relaxing": "LaSe, LaSe at 3.0 Å", "on_the_relaxed_bare_face": "each element's outermost atom lies at a depth of 0.0 Å for Se and 0.3 Å for La", "bare_work_function_eV": 2.33}, "film": {"formula": "Pt2Ge", "space_group": "P-62m", "lattice_lengths_A": [6.712, 6.712, 3.548], "face": "(10-10)", "cells_in_the_ending": 1, "outer_planes_before_relaxing": "PtGe, Pt at 0.6 Å, Pt₂Ge at 2.2 Å", "on_the_relaxed_bare_face": "each element's outermost atom lies at a depth of 0.0 Å for Ge and 0.5 Å for Pt", "note": "The lattice lengths are the unstrained crystal's, and the bare levels the strained film's.", "bare_work_function_eV": 5.24}, "fit": "4 cells of Pt₂Ge(10-10) on 5 of LaSe(100), with [1-21-6] along [01-3], in 92.5 Å² and 112 atoms; the film is strained by +1.3% and −4.2% in the plane and +2.2% along its normal", "values": {"work_of_separation_J_per_m2": 2.33, "shortest_distance_across_A": 2.85, "contact_potential_eV": 2.91}, "standard_errors": {}, "definitions": {"work_of_separation_J_per_m2": "The energy to part the interface into two relaxed slabs, with the film still strained.", "shortest_distance_across_A": "The shortest distance between an atom of the substrate and one of the film.", "contact_potential_eV": "The film's work function less the substrate's, on the bare faces that join."}, "search": ["the learned potential PET-MAD, with D3's dispersion, relaxed 32 placings, and has a work of separation of 2.33 J/m² for this one", "LaSe ends, before relaxing and in one cell of its face, in LaSe, LaSe at 3.0 Å", "Pt₂Ge ends, before relaxing and in one cell of its face, in PtGe, Pt at 0.6 Å, Pt₂Ge at 2.2 Å"], "other_endings": [], "bonding": "shortest distance across 2.85 Å (Pt–La, the film's atom first); contacts within 1.17 times their covalent radii and 0.7 Å of both atoms' shortest: Pt–La 16.2 per nm² at 2.85–3.56 Å, Ge–La 6.5 per nm² at 3.03–3.46 Å", "structure": {"cell_A": [[4.302, 8.603, 0.0], [-8.603, 4.302, 0.0], [0.0, 0.0, 35.84]], "symbols": "La Se La Se La Se La Se La Se La Se La Se La Se La Se La Se La Se La Se La Se La Se La Se La Se La Se La Se La Se La Se Pt Ge Pt Pt Pt Ge Pt Ge Pt Pt Ge Pt Pt Pt Ge Pt Ge Pt Pt Ge Pt Pt Pt Ge Pt Ge Pt Pt Ge Pt Pt Pt Ge Pt Ge Pt Pt Ge Pt Pt Pt Ge Pt Ge Pt Pt Ge Pt Pt Pt Ge Pt Ge Pt Pt Ge Pt Pt Pt Ge Pt Ge Pt Pt Ge Pt Pt Pt Ge Pt Ge Pt", "substrate_atoms": 40, "positions_from_the_learned_potential_A": [[-2.15, 6.46, 6.96], [-4.3, 4.31, 6.67], [-4.3, 4.3, 9.82], [-2.15, 6.46, 9.86], [-2.16, 6.46, 12.91], [-4.29, 4.3, 12.92], [-4.32, 4.3, 16.77], [-2.25, 6.47, 15.83], [-2.15, 10.76, 6.96], [-4.3, 8.61, 6.67], [-4.3, 8.61, 9.82], [-2.15, 10.76, 9.86], [-2.14, 10.75, 12.88], [-4.3, 8.62, 12.92], [-4.43, 8.58, 16.88], [-2.11, 10.74, 15.75], [-6.45, 6.46, 6.96], [-0.0, 0.01, 6.67], [-0.0, 0.0, 9.82], [-6.45, 6.46, 9.86], [-6.43, 6.46, 12.83], [-8.6, 4.31, 12.96], [-8.49, 4.37, 16.45], [-6.39, 6.46, 15.69], [2.15, 6.46, 6.96], [-0.0, 4.31, 6.67], [-0.0, 4.3, 9.82], [2.15, 6.46, 9.86], [2.16, 6.46, 12.92], [-0.0, 4.31, 12.97], [0.01, 4.25, 16.5], [2.2, 6.49, 15.89], [-2.15, 2.16, 6.96], [-0.0, 8.61, 6.67], [-0.0, 8.61, 9.82], [-2.15, 2.15, 9.86], [-2.16, 2.15, 12.91], [0.0, 8.59, 12.94], [-0.09, 8.56, 16.73], [-2.21, 2.1, 15.84], [-4.3, 4.54, 29.17], [0.93, 4.49, 29.17], [-1.51, 3.68, 28.81], [-0.21, 5.9, 27.38], [-3.92, 2.88, 26.99], [-2.59, 5.11, 27.11], [-1.0, 3.85, 25.41], [-0.89, 11.02, 25.04], [-3.68, 4.74, 24.86], [-0.42, 5.77, 23.51], [-1.86, 3.43, 23.18], [-4.2, 2.85, 22.81], [-3.22, 4.87, 21.06], [-0.52, 3.92, 21.21], [-5.59, 4.13, 21.1], [-4.18, 2.61, 19.33], [-1.84, 3.5, 19.13], [-0.81, 5.97, 18.84], [1.08, 9.92, 29.17], [-6.59, 5.56, 29.17], [-0.44, 0.45, 28.81], [0.87, 2.68, 27.38], [1.46, 8.25, 26.99], [-1.51, 1.88, 27.11], [0.07, 0.62, 25.41], [0.18, 7.8, 25.04], [-2.61, 1.52, 24.86], [0.76, 2.65, 23.51], [3.39, 8.82, 23.21], [1.14, 7.95, 22.73], [-2.18, 1.59, 21.3], [-7.99, 5.02, 21.35], [-0.37, 9.49, 21.25], [0.91, 8.15, 19.51], [3.25, 8.86, 19.54], [0.32, 2.1, 18.75], [2.16, 6.69, 29.17], [-1.22, 10.94, 29.17], [-3.67, 10.13, 28.81], [-6.66, 3.75, 27.38], [-6.07, 9.33, 26.99], [-4.74, 11.56, 27.11], [-3.15, 10.3, 25.41], [1.26, 4.57, 25.04], [2.77, 6.89, 24.86], [-6.82, 3.7, 23.55], [-4.04, 9.84, 23.17], [2.21, 5.08, 22.72], [-5.36, 10.78, 20.15], [-2.72, 10.66, 21.26], [0.75, 6.1, 20.93], [1.55, 4.55, 19.05], [-3.27, 10.75, 18.79], [-6.42, 4.29, 18.75], [-5.37, 7.76, 29.17], [-0.14, 7.72, 29.17], [-2.59, 6.9, 28.81], [-1.28, 9.13, 27.38], [-5.0, 6.1, 26.99], [-3.66, 8.34, 27.11], [-2.08, 7.08, 25.41], [-6.27, 5.65, 25.04], [-4.76, 7.97, 24.86], [-1.46, 9.1, 23.5], [-3.0, 6.61, 23.23], [-5.27, 6.03, 22.73], [-4.34, 8.31, 21.12], [-1.58, 7.2, 21.41], [-6.73, 7.33, 21.12], [-5.41, 6.74, 18.88], [-3.09, 6.79, 19.41], [-1.76, 8.86, 19.09]], "relaxed_positions_A": [[-2.15, 6.46, 6.96], [-4.3, 4.31, 6.67], [-4.3, 4.3, 9.82], [-2.15, 6.46, 9.86], [-2.17, 6.46, 12.91], [-4.3, 4.3, 12.91], [-4.33, 4.3, 16.89], [-2.26, 6.48, 15.82], [-2.15, 10.76, 6.96], [-4.3, 8.61, 6.67], [-4.3, 8.61, 9.82], [-2.15, 10.76, 9.86], [-2.15, 10.75, 12.87], [-4.31, 8.61, 12.91], [-4.44, 8.58, 16.96], [-2.09, 10.77, 15.72], [-6.45, 6.46, 6.96], [-0.0, 0.01, 6.67], [-0.0, 0.0, 9.82], [-6.45, 6.46, 9.86], [-6.45, 6.45, 12.85], [-8.61, 4.3, 12.97], [-8.51, 4.36, 16.53], [-6.4, 6.45, 15.7], [2.15, 6.46, 6.96], [-0.0, 4.31, 6.67], [-0.0, 4.3, 9.82], [2.15, 6.46, 9.86], [2.15, 6.45, 12.93], [-0.01, 4.3, 12.98], [-0.0, 4.25, 16.54], [2.17, 6.47, 15.87], [-2.15, 2.16, 6.96], [-0.0, 8.61, 6.67], [-0.0, 8.61, 9.82], [-2.15, 2.15, 9.86], [-2.17, 2.15, 12.91], [-0.0, 8.59, 12.93], [-0.11, 8.58, 16.8], [-2.22, 2.09, 15.82], [-4.29, 4.55, 29.23], [0.94, 4.5, 29.23], [-1.51, 3.69, 28.87], [-0.2, 5.92, 27.44], [-3.92, 2.89, 27.05], [-2.58, 5.12, 27.17], [-1.0, 3.86, 25.47], [-0.89, 11.04, 25.1], [-3.68, 4.76, 24.92], [-0.45, 5.76, 23.54], [-1.79, 3.5, 23.18], [-4.13, 2.85, 22.92], [-3.22, 4.81, 21.05], [-0.45, 3.95, 21.17], [-5.56, 4.06, 21.22], [-4.11, 2.46, 19.34], [-1.82, 3.44, 19.12], [-0.79, 5.96, 18.9], [1.08, 9.93, 29.23], [-6.59, 5.58, 29.23], [-0.44, 0.46, 28.87], [0.87, 2.69, 27.44], [1.46, 8.27, 27.05], [-1.51, 1.9, 27.17], [0.08, 0.64, 25.47], [0.19, 7.81, 25.1], [-2.61, 1.53, 24.92], [0.76, 2.67, 23.55], [3.41, 8.82, 23.26], [1.13, 7.98, 22.82], [-2.14, 1.59, 21.42], [-7.96, 5.0, 21.4], [-0.41, 9.52, 21.31], [0.94, 8.22, 19.56], [3.27, 8.87, 19.62], [0.36, 2.06, 18.82], [2.16, 6.7, 29.23], [-1.21, 10.96, 29.23], [-3.66, 10.14, 28.87], [-6.66, 3.77, 27.44], [-6.07, 9.34, 27.05], [-4.74, 11.58, 27.17], [-3.15, 10.32, 25.47], [1.26, 4.58, 25.1], [2.77, 6.91, 24.92], [-6.81, 3.68, 23.59], [-4.06, 9.9, 23.21], [2.18, 5.14, 22.77], [-5.36, 10.74, 20.01], [-2.79, 10.69, 21.22], [0.79, 6.16, 20.95], [1.55, 4.51, 19.04], [-3.22, 10.75, 18.69], [-6.37, 4.25, 18.89], [-5.37, 7.78, 29.23], [-0.14, 7.73, 29.23], [-2.59, 6.92, 28.87], [-1.28, 9.14, 27.44], [-4.99, 6.12, 27.05], [-3.66, 8.35, 27.17], [-2.07, 7.09, 25.47], [-6.27, 5.66, 25.1], [-4.76, 7.98, 24.92], [-1.5, 9.12, 23.53], [-3.0, 6.68, 23.26], [-5.26, 6.01, 22.8], [-4.37, 8.35, 21.2], [-1.57, 7.21, 21.43], [-6.7, 7.32, 21.19], [-5.4, 6.71, 19.01], [-3.09, 6.78, 19.46], [-1.79, 8.84, 19.11]], "largest_force_eV_per_A": 0.034}, "notes_on_the_results": {"warnings": ["The joined cell has rearranged, moving an atom of Pt in Pt₂Ge by 1.3 Å, and another search could end elsewhere.", "Alone, the slab of Pt₂Ge has rearranged, moving an atom of Pt by 2.0 Å. Its bare levels are that slab's, and the work is measured against it."]}, "run_times": ["structure search with the learned potential PET-MAD and D3 (112 atoms): 204 s on 16 vCPUs (AMD EPYC).", "r²SCAN+rVV10 relaxation of a slab in our DFT code, 3 runs (40 to 112 atoms): 36 to 207 s each on 16 vCPUs (AMD EPYC).", "r²SCAN+rVV10 single point of a slab in our DFT code, 3 runs (40 to 112 atoms): 29 to 309 s each on 16 vCPUs (AMD EPYC, Intel Xeon)."]}